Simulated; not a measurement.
{"formula": "Hf3Mo2Pt", "space_group": "P-3m1", "property": "orbital make-up of the electronic states", "method": {"name": "r²SCAN, with Löwdin's projections of the states", "program": "our DFT code", "known_error": "In our tests on 61 crystals, our DFT code and VASP agreed within 0.05 eV on a centre and 1 point on a share nine times in ten, but another choice of orbitals often changes a share by 10 to 60% of itself, and typically moves a centre by 0.1 eV, or by 0.3 for an early metal's d and 0.7 for a metal's p."}, "notes": ["Our DFT code projects the states on free atoms' orbitals, made orthogonal by Löwdin's method, and our own script averages over energy, so counts and shares are approximate.", "A shell's centre is the mean energy of the middle 80% of its filled states, over all its element's atoms, and its marks are the means around their 10% and 90% points. Its count includes its share of the bonds, so a formally empty shell has one too.", "Energies are from the Fermi level, and states are counted down to −12 eV, or −17 for Hf 5d and Mo 4d. A shell may have gaps between its marks, so its centre is a mean and needn't be a level. Weight in a distant band can pull a mark far out, and the centre too.", "Densities of states are of both spins, and are converged to about 5%, except beside narrow peaks and in dips. Those at the Fermi level are averaged over about 0.1 eV, so beside a steep edge they take in its tail.", "The rest of the states lies in shells that aren't named, such as most elements' outer s, or in no orbital, as between the atoms. Most metals' empty p shells aren't projected on, so their neighbours' counts and shares take in part of that weight.", "These states are calculated without spin–orbit coupling, which would split Hf 5d and Pt 5d."], "structure": {"cell": {"a": 4.672, "c": 5.68}, "sites": [["Hf", "1a", 0, 0, 0], ["Hf", "2d", "1/3", "2/3", 0.3293], ["Mo", "2d", "1/3", "2/3", 0.8363], ["Pt", "1b", 0, 0, 0.5]], "relaxed_in": "r²SCAN", "starting_structure": "a calculated one from the Alexandria database"}, "values": {"filled_shells": {"Hf 5d": {"electrons_per_atom": 2.9, "centre_eV": -2.11, "lower_mark_eV": -4.7, "upper_mark_eV": -0.4}, "Mo 4d": {"electrons_per_atom": 5.5, "centre_eV": -1.44, "lower_mark_eV": -3.5, "upper_mark_eV": -0.3}, "Pt 5d": {"electrons_per_atom": 8.7, "centre_eV": -4.28, "lower_mark_eV": -4.9, "upper_mark_eV": -2.6}}, "states_at_the_fermi_level_per_eV_per_atom": 0.72, "mean_states_per_eV_per_atom_in_ranges_from_the_fermi_level": {"−1.5 to 0 eV": 1.26, "−0.3 to 0 eV": 1.02, "0 to 0.3 eV": 0.69, "0 to 1.5 eV": 0.58}, "shares_at_the_fermi_level_percent": {"Mo 4d": 52, "Hf 5d": 30, "Pt 5d": 4, "the rest": 15}, "states_at_the_fermi_level_per_eV_per_atom_of_its_element": {"Hf 5d": 0.42, "Mo 4d": 1.11, "Pt 5d": 0.16}}, "ground_state": {"method": "r²SCAN", "program": "our DFT code", "energy_above_hull_meV_per_atom": 64, "magnetic_order": "none"}, "notes_on_the_results": {"notes": ["Within 1.5 eV of the Fermi level the density of states, per eV and atom and averaged over about 0.1 eV, is highest (1.61) at −0.35 eV. It stays above half of that from −1.78 to −0.08 eV, which reaches beyond those 1.5 eV. Within 1.5 eV of the Fermi level it is lowest (0.20) at +0.60 eV."]}, "run_times": {"this_property": ["Our DFT code, r²SCAN single point with density of states (6 atoms, 486 k-points, 3,072-point k-mesh for the density of states): 14 s on 16 vCPUs (AMD EPYC)."]}}